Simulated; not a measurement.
{"formula": "Ca3MgNb2O9", "space_group": "P2_1/c", "property": "relaxed structure and formation energy", "method": {"name": "r²SCAN", "program": "dft", "known_error": "On oxides and halides in our tests, it missed measured formation enthalpies by 0.07 eV per atom and volumes by 1% on average. Its competing phases and elements may have used any of our builds. Put on one zero, their energies agreed within 0.13 meV per atom in nine of ten, but about one magnetic run in fifty ended in another state."}, "notes": ["A learned potential took the relaxation's first steps, and DFT finished it. No distortion of lower symmetry was looked for, except any that an order of spins or orbitals brings, so the crystal may be unstable against one.", "The hull is built from a list of measured and predicted phases of these elements, in the same method. Most of those were relaxed by a learned potential and then loosely by DFT, which in a few left the potential's cell as it was.", "In our tests the cohesive energies of 22 transition metals missed by 0.4 eV per atom on average, and a compound carries its elements' errors in proportion.", "A label such as Ca1 counts that element's sites, in the structure's order.", "The formation energy is relative to fcc Ca, hcp Mg, bcc Nb and O₂ molecules.", "Our list of phases has no other structure of this formula, so none was compared.", "In a wide-gap oxide of Ti, V, Nb, Ta, Mo or W, the gap in r²SCAN is typically 0 to 15% below the measured edge of absorption, by our tests."], "structure": {"cell": {"a": 9.597, "b": 5.446, "c": 16.579, "beta": 124.36}, "sites": [["Ca", "4e", 0.0501, 0.0143, 0.3994], ["Ca", "4e", 0.2845, 0.5068, 0.7699], ["Ca", "4e", 0.3809, 0.0163, 0.069], ["Mg", "2a", 0, 0, 0], ["Mg", "2d", 0.5, 0, 0.5], ["Nb", "4e", 0.1759, 0.504, 0.3401], ["Nb", "4e", 0.3265, 0.5096, 0.1592], ["O", "4e", 0.0451, 0.7035, 0.7496], ["O", "4e", 0.1063, 0.5948, 0.4242], ["O", "4e", 0.1586, 0.1932, 0.5537], ["O", "4e", 0.1869, 0.7037, 0.6185], ["O", "4e", 0.2298, 0.0884, 0.7393], ["O", "4e", 0.2808, 0.2073, 0.4126], ["O", "4e", 0.3778, 0.6962, 0.4104], ["O", "4e", 0.4344, 0.5973, 0.0952], ["O", "4e", 0.4849, 0.2082, 0.2197]], "relaxed_in": "r²SCAN", "before_relaxation": {"source": "a guess, made by putting other elements into another crystal's structure, and relaxing or resizing it with learned potentials", "space_group": "P2_1/c", "cell": {"a": 9.595, "b": 5.438, "c": 16.575, "beta": 124.33}, "sites": [["Ca", "4e", 0.0503, 0.0134, 0.3997], ["Ca", "4e", 0.284, 0.5074, 0.7697], ["Ca", "4e", 0.3816, 0.0168, 0.0689], ["Mg", "2a", 0, 0, 0], ["Mg", "2d", 0.5, 0, 0.5], ["Nb", "4e", 0.1755, 0.5032, 0.3401], ["Nb", "4e", 0.3268, 0.5096, 0.1595], ["O", "4e", 0.045, 0.7032, 0.7494], ["O", "4e", 0.1069, 0.5946, 0.4246], ["O", "4e", 0.1596, 0.1944, 0.5541], ["O", "4e", 0.1858, 0.7048, 0.6178], ["O", "4e", 0.229, 0.089, 0.739], ["O", "4e", 0.2814, 0.2075, 0.413], ["O", "4e", 0.3771, 0.6962, 0.4103], ["O", "4e", 0.4349, 0.5971, 0.0954], ["O", "4e", 0.4858, 0.2083, 0.2198]]}}, "values": {"formation_energy_eV_per_atom": -3.217, "energy_above_hull_meV_per_atom": 0, "cohesive_energy_eV_per_atom": 6.31, "band_gap_eV": 3.95, "gap_is_direct": false, "least_direct_gap_eV": 3.98, "density_g_per_cm3": 4.4, "volume_Å3_per_atom": 11.92, "magnetic_order": "none", "dimensions_of_bonding": 3, "is_polar": false, "nearest_neighbours_Å": {"Nb–O": 1.91, "Mg–O": 2.07, "Ca–O": 2.33}, "neighbours": {"Ca1, Ca2 and Ca3": "8 O at 2.33 to 2.86 Å [1 more O at 3.19 to 3.20 Å]", "Mg1 and Mg2": "6 O at 2.07 to 2.09 Å [MgO₆ octahedron]", "Nb1 and Nb2": "6 O at 1.91 to 2.10 Å [NbO₆ octahedron, uneven bonds, angles 85 to 95°]", "O1 and O9": "2 Nb at 2.06 to 2.10 Å (151 to 153° apart) and 3 Ca at 2.35 to 2.75 Å", "O2 and O8": "1 Nb at 1.92 Å, 1 Mg at 2.07 to 2.08 Å and 2 Ca at 2.33 to 2.43 Å", "O3 and O4": "1 Nb at 1.91 to 1.92 Å, 1 Mg at 2.08 to 2.09 Å and 3 Ca at 2.36 to 2.77 Å", "O5": "2 Nb at 2.07 Å (149° apart) and 2 Ca at 2.33 and 2.42 Å", "O6": "1 Nb at 1.92 Å, 1 Mg at 2.09 Å and 3 Ca (1 at 2.35 and 2 at 2.66 Å)", "O7": "1 Nb at 1.91 Å, 1 Mg at 2.09 Å and 3 Ca (1 at 2.36, 1 at 2.55 and 1 at 2.86 Å)"}, "shortest_distances_of_other_pairs_Å": {"Ca–Nb": 3.14, "Ca–Mg": 3.15, "Ca–Ca": 3.8, "Mg–Nb": 3.82, "Nb–Nb": 4.0}, "lowest_mixture_of_other_formulas": [{"formula": "Ca4Nb2O9", "space_group": "P2_1/c", "share_of_atoms": 0.5, "formation_energy_eV_per_atom": -3.243, "structure_is_from": "the Materials Project"}, {"formula": "Ca2Nb2O7", "space_group": "P2_1", "share_of_atoms": 0.367, "formation_energy_eV_per_atom": -3.2, "structure_is_from": "the Materials Project"}, {"formula": "MgO", "space_group": "Fm-3m", "share_of_atoms": 0.133, "formation_energy_eV_per_atom": -2.973, "structure_is_from": "the Materials Project"}], "energy_above_that_mixture_meV_per_atom": -26}, "notes_on_the_results": {"notes": ["Through its 8 O, Ca1 shares faces with 2 Nb, edges with 4 Ca, 2 Mg and 2 Nb, and corners with 6 Ca, 1 Mg and 1 Nb. Through its 8 O, Ca2 shares faces with 1 Mg and 1 Nb, edges with 4 Ca and 4 Nb, and corners with 6 Ca, 1 Mg and 1 Nb. Through its 8 O, Ca3 shares faces with 1 Mg and 1 Nb, edges with 4 Ca, 2 Mg and 2 Nb, and corners with 6 Ca and 2 Nb. Through its 6 O, each Mg shares faces with 2 Ca, edges with 4 Ca, and corners with 2 Ca and 6 Nb. Through its 6 O, each Nb shares faces with 2 Ca, edges with 4 Ca, and corners with 2 Ca, 3 Mg and 3 Nb (Nb–O–Nb 149 to 153°).", "The relaxed crystal is itself among the listed phases, one built by analogy with a form of Ca₃CoNb₂O₉.", "No moments survive from a start with parallel spins.", "The band gap is indirect, from a point near k = (0.07, 0.36, −0.36) to Γ. The least direct gap lies at Γ. Here k is in the reciprocal axes of the conventional cell."]}, "run_times": {"relaxation_and_ground_state": ["The learned potential PET-MAD, first guess at the structure, which DFT may not use (60 atoms): 14 s on 4 vCPUs (AMD EPYC).", "r²SCAN single point, 2 runs (60 atoms): 21 s (16 k-points, spin-polarised) and 27 s (60 k-points) on 16 vCPUs (AMD EPYC).", "r²SCAN relaxation (60 atoms, 16 k-points, 5 steps): 18 s on 16 vCPUs (AMD EPYC).", "r²SCAN single point with band energies, 3 runs (60 atoms, 16 k-points): from 18 s (bands at 14 k-points) to 34 s (bands at 44 k-points) on 16 vCPUs (AMD EPYC), summing to 75 s.", "Together these used 39 vCPU-minutes."]}}